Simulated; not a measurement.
{"formula": "LiZnNbO4", "space_group": "P4_322", "property": "the electronic and static permittivities, Born charges and optical vibrations at Γ", "method": {"name": "the dielectric response, starting from the crystal as relaxed in PBEsol", "program": "our DFT code", "run_in": "PBEsol", "as_run": ["Our DFT code calculated the response to a field and the vibrations at Γ by perturbation theory in PBEsol, for the relaxed crystal. The k-mesh may be coarse for the vibrations. It wasn't refined further, since a small error in their forces would change the static permittivity by under 4%."], "by_quantity": ["birefringence: PBEsol, of the electrons alone, at long wavelengths; in size", "refractive index: PBEsol, of the electrons alone, at long wavelengths"], "in_general": "Perturbation theory gives the electronic permittivity and, except in most magnets, the Born charges. Where it can't take the ground state's functional, another stands in. Harmonic vibrations give the ions' part. Against measurements, r²SCAN's electronic permittivity was typically 5% off (HSE06's 2%), at worst 31% high or 66% low, and the top frequency 3%. Across 120 crystals, r²SCAN's static permittivity was typically 4% off below 20, and 21% above. Our DFT code gives the electrons' response and force constants. A repeat uses VASP. Our own scripts take slopes where runs give only forces or Berry phases, impose symmetry and sum rules, find the modes, and apply Gonze and Lee's formulas."}, "caution": "Some of these results are doubtful; see the notes after them.", "structure": {"cell": {"a": 6.06, "c": 8.342}, "sites": [["Li", "4a", 0, 0.2178, 0], ["Zn", "4c", 0.2584, 0.2584, 0.625], ["Nb", "4b", 0.5, 0.2142, 0], ["O", "8d", 0.0165, 0.2629, 0.2532], ["O", "8d", 0.2663, 0.4816, 0.0156]], "relaxed_in": "PBEsol", "starting_structure": "a measured one from the Crystallography Open Database"}, "values": {"electronic_permittivity": 4.61, "static_permittivity": 17.0, "refractive_index": 2.146, "birefringence": 0.047, "lowest_optical_vibration_at_Γ_in_cm⁻¹": 88, "highest_vibration_at_Γ_without_the_longitudinal_shift_in_cm⁻¹": 794, "highest_vibration_at_Γ_with_the_longitudinal_shift_in_cm⁻¹": 819}, "notes_on_the_results": {"notes": ["Our DFT code calculated the response to a field and the vibrations at Γ by perturbation theory in PBEsol, for the relaxed crystal. The k-mesh may be coarse for the vibrations. It wasn't refined further, since a small error in their forces would change the static permittivity by under 4%.", "Electronic permittivity ε∞, with the ions held: 4.54 in the plane of a and b and 4.74 along c, with a mean of 4.61. Well below the gap and above the vibrations, the mean gives a refractive index of 2.146, and the birefringence is 0.047, with the higher index for a field along c.", "Born charges in e, as means over directions: Li +1.07 (principal values +0.80, +0.89 and +1.52), Zn +2.46 (principal values +2.20, +2.44 and +2.74), Nb +5.63 (principal values +4.81, +5.55 and +6.51), O1 −2.15 (principal values −3.67, −1.55 and −1.24), O2 −2.43 (principal values −3.54, −2.51 and −1.23).", "Static permittivity, with the ions free and the cell held: 15.0 in the plane of a and b and 20.9 along c, with a mean of 17.0. Of the 12.4 that the ions add to the mean, 1.46 comes from the vibration at 190 cm⁻¹ (kinetic energy 61% O and 35% Zn), 1.31 from that at 326 cm⁻¹ (60% O, 17% Zn, 13% Nb and 11% Li) and 1.28 from that at 226 cm⁻¹ (46% O, 25% Zn and 22% Nb). The lowest vibration that adds 0.1 or more is at 88 cm⁻¹ (61% Nb, 20% O and 10% Zn), and adds 0.15. The polar vibrations' mean frequency, weighted by what each adds and taken over inverse squares, is 219 cm⁻¹.", "Optical vibrations at Γ, without the longitudinal shift, run from 88 to 794 cm⁻¹, and number 81. The lowest one's kinetic energy is 63% Nb, 25% Zn and 10% O, and the highest one's 95% O. With the field that a long polar wave brings, the highest frequency in any direction is 819 cm⁻¹, and that vibration's kinetic energy is 87% O."]}, "run_times": {"this_calculation": ["Our DFT code, PBEsol DFPT Γ-point phonons, permittivity and Born charges with their ground state (28 atoms, 36 k-points, further k-points of its own for the field's response): 37 s on 16 vCPUs (AMD EPYC)."]}}